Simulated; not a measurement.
{"film": "amorphous InGaZnO₄", "defect": "one H in an oxygen vacancy", "method": "Plane-wave PAW DFT in VASP 6.6.1, with the potentials In_d, Ga_d_GW, Zn, O and H, at 450 eV, in a periodic amorphous cell of about 72 metal atoms, made self-consistent at the one k-point (¼, ¼, ¼). Each run begins with a rough one in PBEsol, which in a charged cell gives a BRMIX warning, as it starts from neutral atoms. Every run is a single point at a structure that r²SCAN relaxed in our DFT code, in a cell that a learned potential had quenched. A defect's structure is a minimum from a search about one site. It needn't be the lowest there, nor its charge the stable one. The cell has one defect for about 100 O, and a uniform background cancels any charge. Its O are matched to the perfect film's by the least movement, which also names any vacant site, and a distance from the defect is from the nearest of that site and its H. r²SCAN and LAK are meta-GGAs, and HSE06 is a screened hybrid. A quadrupole coupling, as NMR sees it, is C_Q = eQV_zz/h, where V_zz is the largest principal value in size of the electric field gradient at the nucleus, with the atoms at rest and no spin. η is that tensor's asymmetry, from 0 to 1, and near 1 the sign of C_Q means little. Q is 2.85783 for ²H, −25.58 for ¹⁷O, 772 for ¹¹⁵In, 107 for ⁷¹Ga and 122 for ⁶⁷Zn, in mb (Pyykkö, Mol. Phys. 116, 1328, 2018), the last good to 8%. The cores are frozen, so their polarisation is left out. The atoms described are any H, any hydroxyl's O, the nearest metal to any H on metal and, where electrons are trapped, the nearby metal or pair of metals whose spheres gain most s electrons in r²SCAN. Beside an H, those must also match the metals that hold the electrons in our DFT code. If that leaves no O or no metal, the most changed one is added, which is that within 4 Å whose 1s level the defect moves most, up or down. In, Ga and Zn count as bonded to O within 2.65, 2.35 and 2.5 Å, and to H within 2.45, 2.2 and 2.25, and H to O within 1.3.", "film's_making": "The film is modelled by 8 cubic, periodic and stoichiometric cells of 168 atoms, with no surface and no hydrogen of their own. A learned potential cooled each from a melt, at 10 K/ps from 1,900 to 700 K, at no pressure. r²SCAN relaxed the cells to zero pressure, though a cube keeps a shear stress of about 1 GPa, and aged them: it put a vacancy (neutral, and +2) or a proton at each O, or a hydride beside each metal atom, relaxed, undid that and relaxed again, and kept any form that was over 0.04 eV lower with no O–O or metal–metal bond. A wider search can still find lower ones. A sputtered or ALD film isn't made so, and its structure may differ.", "known_errors": "Against PySCF's r²SCAN with all electrons in 11 small molecules, the gradients at In, Ga and Zn were on average 10 to 12% too small with the usual potentials, and 2 to 4% with semicore ones, which free the next s and p shells. With either they were about 4% too small at O, and 3% too large at H. In four cells of amorphous InGaZnO₄, semicore potentials raised In's by 10%, Ga's by 9% and Zn's by 4%. No value here is corrected for that. In five defects' cells with the usual potentials, a cutoff of 600 eV or four k-points moved an element's in r²SCAN by under 1% on average. No larger cell was tried, and no second code has repeated a film.", "lab_check": "Against seven measured couplings of Zn, Ga and O in crystalline oxides and hydroxides, r²SCAN's median miss was 20%, which misses our bar of 15%, LAK's 20% and HSE06's 18%. r²SCAN's were 20 to 26% too small at three Ga, 43% at the one Zn, and up to 17% too large at three O. With semicore potentials, which we tried afterwards, its median miss was 18%. We found none at In or H, or in a film.", "series": "Quadrupole couplings: single H atoms in oxygen vacancies in amorphous InGaZnO₄", "cell": {"name": "cell 5, site 102, from a later search", "atoms_with_no_defect": "In24 Ga24 Zn24 O96", "side_Å": 12.84, "film's_density_g/cm³": 5.84}, "charge": "−1", "hydrogen_is": "H on metal", "metals_about_the_vacant_site_in_the_perfect_film": "In2GaZn", "atoms_within_4_Å_of_the_defect_or_described_below,_by_their_numbers_in_this_cell,_xyz_in_Å": "the vacant site: 0.79 0.95 0.66; H 167: 0.00 0.00 0.00; Zn 68: 0.08 -1.13 -1.36; In 2: 0.57 2.75 0.66; In 15: -1.75 0.58 0.19; Zn 52: 2.37 1.10 -0.36; Ga 44: 0.31 0.25 2.85; O 100: -1.28 -0.37 2.06; O 81: -1.57 -0.13 -2.00; O 98: 1.88 -0.22 -1.70; O 93: -0.10 2.07 2.91; O 101: 0.24 -2.76 -0.29; O 128: -1.49 2.61 0.39; O 136: 2.25 0.51 3.07; O 91: 3.87 0.64 0.89; O 95: 1.09 -1.69 2.41; Ga 29: 3.47 1.74 2.33; O 119: 0.56 3.48 -1.41; Ga 38: 0.07 -2.95 1.48; In 10: 3.19 -1.21 2.01; O 73: -3.70 0.03 -0.09; O 72: 3.50 2.66 -1.42; O 161: 3.44 3.46 1.80; O 108: 0.99 4.78 1.26; Zn 61: -1.13 0.57 -3.69; Zn 57: -3.37 -0.97 -1.69; Ga 31: 1.94 3.09 -2.46; O 141: 3.53 -1.91 0.15", "about_this_form": ["A wider search in r²SCAN has since found a lower form at this site and charge.", "In r²SCAN this form's highest filled level lies over the conduction edge or within 0.3 eV of it, so in a larger cell the band may take its electrons.", "Its H is bonded as at charge +1, and metals nearby trap the two further electrons. Except in Ga-rich films with no In, such forms nearly always lie over their site's form at +1 in HSE06, even with the Fermi level at the conduction edge."], "nuclei": [{"nucleus": "²H of atom 167", "is": "an H on metal", "neighbours_(and_how_many_O_each_metal_has)": "Zn at 1.77 Å (4 O), In at 1.85 Å (4 O); nearest O at 2.45 and 2.54 Å", "C_Q_MHz": {"r²SCAN": 0.039, "LAK": 0.041, "HSE06": 0.04}, "η": {"r²SCAN": 0.83, "LAK": 0.83, "HSE06": 0.85}}, {"nucleus": "¹⁷O of atom 81", "is": "the most changed O within 4 Å", "neighbours_(and_how_many_O_each_metal_has)": "Zn at 1.88 Å (4 O), Zn at 2.02 Å (4 O), Zn at 2.03 Å (4 O), In at 2.31 Å (4 O)", "from_the_defect_Å": 2.54, "in_the_perfect_film": "Zn at 1.94 Å (4 O), Zn at 1.94 Å (4 O), In at 2.17 Å (5 O), Zn at 2.20 Å (4 O)", "moved_from_there_Å": 0.29, "in_the_perfect_film_in_r²SCAN": {"C_Q_MHz": 3.47, "η": 0.8}, "C_Q_MHz": {"r²SCAN": 3.03, "LAK": 2.81, "HSE06": 3.15}, "η": {"r²SCAN": 0.83, "LAK": 0.84, "HSE06": 0.84}}, {"nucleus": "⁶⁷Zn of atom 68", "is": "the nearest metal to an H on metal", "neighbours": "O at 1.96, 2.03, 2.05 and 2.25 Å; H at 1.77 Å; nearest metal In at 2.95 Å", "from_the_defect_Å": 1.77, "in_the_perfect_film": "O at 1.91, 1.94, 1.98 and 2.11 Å; nearest metal Zn at 3.04 Å", "moved_from_there_Å": 0.21, "in_the_perfect_film_in_r²SCAN": {"C_Q_MHz": 24.2, "η": 0.58}, "C_Q_MHz": {"r²SCAN": -11.7, "LAK": -11.7, "HSE06": -12.0}, "η": {"r²SCAN": 0.61, "LAK": 0.59, "HSE06": 0.56}}, {"nucleus": "¹¹⁵In of atom 2", "is": "a metal with a share of the trapped electrons", "neighbours": "O at 2.09, 2.15, 2.19 and 2.45 Å; nearest metal Zn at 2.65 Å", "from_the_defect_Å": 1.82, "in_the_perfect_film": "O at 2.05, 2.06, 2.11, 2.16 and 2.25 Å; nearest metal Ga at 3.07 Å", "moved_from_there_Å": 0.41, "s_electrons_gained_in_r²SCAN": 0.16, "in_the_perfect_film_in_r²SCAN": {"C_Q_MHz": -177, "η": 0.21}, "C_Q_MHz": {"r²SCAN": -300, "LAK": -316, "HSE06": -328}, "η": {"r²SCAN": 0.28, "LAK": 0.28, "HSE06": 0.28}}, {"nucleus": "⁶⁷Zn of atom 52", "is": "a metal with a share of the trapped electrons", "neighbours": "O at 1.94, 2.01 and 2.20 Å; nearest metal In at 2.65 Å", "from_the_defect_Å": 1.89, "in_the_perfect_film": "O at 1.92, 1.97, 1.98 and 2.12 Å; nearest metal Ga at 2.98 Å", "moved_from_there_Å": 0.26, "s_electrons_gained_in_r²SCAN": 0.07, "in_the_perfect_film_in_r²SCAN": {"C_Q_MHz": 22.3, "η": 0.62}, "C_Q_MHz": {"r²SCAN": 20.6, "LAK": 21.5, "HSE06": 21.6}, "η": {"r²SCAN": 0.82, "LAK": 0.78, "HSE06": 0.79}}], "other_atoms_within_4_Å": {"columns": "the atom (and its neighbours), its distance from the defect in Å, C_Q in MHz in the perfect film in r²SCAN, the same here in r²SCAN, LAK and HSE06, and η here in r²SCAN", "rows": ["In 15 (4 O and 1 H, was 5 O) 1.85 189 198 197 210 0.97", "Ga 44 (5 O, was 6 O) 2.34 -8.8 22.4 22.5 23.1 0.18", "O 100 (InGaZn) 2.45 3.11 4.16 3.86 4.33 0.20", "O 98 (GaZn2) 2.55 5.23 5.38 5.03 5.54 0.26", "O 93 (InGa2) 2.67 5.58 6.11 5.74 6.24 0.67", "O 101 (InGaZn) 2.79 5.50 5.19 4.74 5.43 0.83", "O 128 (In2Zn) 2.83 4.87 4.97 4.50 5.22 0.54", "O 136 (InGa2Zn) 2.85 2.06 -2.80 -2.69 -2.90 0.79", "O 91 (InGaZn2) 3.10 -2.50 -2.16 -2.08 -2.28 0.99", "O 95 (InGa3) 3.14 -2.92 -2.94 -2.81 -3.05 0.76", "Ga 29 (4 O) 3.25 16.8 19.7 19.7 20.4 0.47", "O 119 (InGaZn) 3.28 4.93 4.02 3.64 4.29 0.76", "Ga 38 (4 O) 3.30 21.7 -21.5 -21.5 -22.5 0.98", "In 10 (6 O) 3.49 -206 -235 -233 -250 0.43", "O 73 (InZn2) 3.70 2.75 2.65 2.42 2.79 0.59", "O 72 (GaZn3) 3.83 4.48 4.99 4.72 5.13 0.60", "O 161 (Ga2Zn) 3.83 3.40 5.68 5.38 5.91 0.11", "O 108 (In2Ga) 3.88 5.39 5.25 4.78 5.53 0.46", "Zn 61 (4 O) 3.90 18.9 -22.3 -22.6 -23.5 0.96", "Zn 57 (4 O) 3.90 33.4 23.0 23.5 23.3 0.71", "Ga 31 (4 O) 3.96 24.9 26.3 26.5 27.5 0.86", "O 141 (InGaZn) 3.99 4.14 4.31 4.00 4.50 0.78"]}, "run_times": ["r²SCAN ground state, with core levels and field gradients, in VASP, 2 runs (168 atoms): 502 to 787 s each on 16 vCPUs (AMD EPYC).", "LAK ground state, with core levels and field gradients, in VASP (168 atoms): 700 s on 16 vCPUs (Intel Xeon).", "HSE06 ground state, with core levels and field gradients, in VASP (168 atoms): 2,882 s on 16 vCPUs (AMD EPYC)."]}